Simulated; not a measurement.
{"formula": "KNa4CuO2Te", "space_group": "P4/mmm", "property": "spin–orbit splittings at the band edges", "method": {"name": "r²SCAN with spin–orbit coupling", "program": "dft", "known_error": "In our tests on 11 semiconductors with no atom heavier than tellurium, r²SCAN's split-off energies were typically 5% under the measured ones (in Carrier and Wei, arXiv:cond-mat/0403409), while its gaps are usually too narrow, and its spin splittings have had only one test against measurement (Sakano et al., arXiv:1205.3005)."}, "notes": ["The bands, and so the gap, were made self-consistent with spin–orbit coupling, with no atom moved.", "The crystal has an inversion, which with time reversal keeps every level twofold, so no band's spins are split.", "The remaining notes are on the crystal's structure and ground state.", "r²SCAN binds monovalent Cu in oxides too weakly against divalent Cu and the metal, by about 0.1 eV for each Cu atom in our test against measurement. So it makes Cu₂O unstable against CuO and Cu, though the real one is stable.", "r²SCAN puts Cu's and Ag's filled d levels too high, so such a compound's gap is typically 0.6 to 1.1 eV too narrow, and can close.", "With spin–orbit coupling a gap in r²SCAN is usually too narrow, so it needn't be nearer the real one than the gap without."], "values": {"r²SCAN_gap_without_the_coupling_eV": 1.78, "r²SCAN_gap_with_the_coupling_eV": 1.67, "valence_top_at": "Z", "conduction_bottom_at": "Γ", "valence_spin_splitting_meV": 0, "valence_spin_splitting_coefficient_α_eV_Å": 0, "conduction_spin_splitting_meV": 0, "conduction_spin_splitting_coefficient_α_eV_Å": 0}, "structure": {"cell": {"a": 4.772, "c": 8.792}, "sites": [["K", "1a", 0, 0, 0], ["Na", "4i", 0, 0.5, 0.2638], ["Cu", "1b", 0, 0, 0.5], ["O", "2g", 0, 0, 0.2977], ["Te", "1c", 0.5, 0.5, 0]], "relaxed_in": "r²SCAN", "starting_structure": "a calculated one from the Open Quantum Materials Database"}, "ground_state": {"method": "r²SCAN", "program": "dft", "energy_above_hull_meV_per_atom": 29, "magnetic_order": "none"}, "notes_on_the_results": {"notes": ["Without the coupling, neither edge is a threefold level that lies clear of the other bands, so no split-off energy is given."]}, "run_times": {"this_property": ["r²SCAN+SOC single point with band energies (9 atoms, 75 k-points, with a search for the band edges over many further k-points): 4 s on 16 vCPUs (AMD EPYC)."]}}